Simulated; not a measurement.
{"material": "amorphous Zn₄₉Zr₂₈Ga₁₆Sn₇ oxide", "nominal_atomic_percent": {"Ga": 6.58, "O": 58.85, "Sn": 2.88, "Zn": 20.16, "Zr": 11.52}, "how_its_cells_were_made": "The learned potential PET-MAD-S 1.6 cooled 6 melts of about 100 atoms (starting temperature 3100 to 3800 K) at 68 to 83 K/ps, with its pressure corrected to DFT's, to 45% of their starting temperature, and then to 300 K in a few ps. VASP, in r²SCAN+rVV10 without spin, then relaxed each glass's atoms and volume at 0 K. Springs kept the hot anions from pairing. So fast a quench leaves more disorder than a real glass has, and the composition may really crystallise or unmix.", "cell": "Number 2 of 6. One cell's values scatter about the glass's.", "atoms_in_the_cell": {"Ga": 6, "O": 57, "Sn": 3, "Zn": 20, "Zr": 11}, "structure": {"method": "A learned potential's quench, last relaxed in r²SCAN+rVV10 by our DFT code.", "cubic_cell_side_angstrom": 10.608, "positions_angstrom": {"Ga": [[3.56, 4.38, 4.77], [9.07, 3.16, 8.98], [6.28, 10.58, 2.95], [10.05, 3.91, 1.31], [3.89, 6.73, 6.45], [4.27, 1.93, 8.01]], "O": [[1.61, 9.12, 3.03], [4.26, 4.9, 6.38], [9.87, 6.65, 3.16], [9.42, 9.31, 2.48], [9.54, 2.55, 0.15], [10.19, 2.05, 8.01], [3.21, 6.22, 8.51], [2.62, 9.11, 8.6], [4.11, 9.85, 6.09], [7.18, 0.17, 1.33], [9.94, 9.08, 4.95], [4.32, 3.4, 9.11], [8.22, 7.29, 8.12], [7.29, 2.8, 8.68], [5.33, 4.34, 4.06], [9.7, 1.14, 5.41], [8.24, 10.47, 9.37], [2.43, 5.54, 3.89], [9.11, 5.23, 0.49], [4.49, 0.55, 3.43], [7.12, 7.0, 2.71], [1.76, 2.8, 10.22], [7.84, 4.02, 5.77], [8.75, 3.87, 2.72], [5.13, 2.09, 6.34], [4.54, 6.29, 1.9], [1.75, 1.04, 2.25], [8.01, 7.91, 0.24], [5.56, 8.52, 9.81], [0.43, 6.94, 8.55], [0.28, 7.44, 0.35], [3.0, 8.46, 0.63], [9.75, 1.5, 2.79], [2.2, 7.48, 6.26], [7.54, 7.21, 5.43], [2.7, 2.78, 4.85], [7.24, 9.96, 6.94], [1.69, 0.39, 5.17], [6.37, 2.74, 0.89], [9.18, 4.91, 8.45], [0.22, 10.01, 7.34], [5.21, 9.07, 2.12], [1.5, 4.1, 7.37], [5.4, 7.45, 7.32], [3.93, 0.47, 0.53], [2.28, 5.56, 0.09], [10.16, 5.96, 5.8], [3.69, 3.4, 2.1], [6.12, 5.78, 10.29], [0.14, 3.37, 4.83], [4.68, 7.43, 4.85], [6.98, 1.78, 3.6], [0.97, 4.24, 2.22], [0.09, 10.27, 0.06], [5.28, 0.66, 8.87], [2.65, 1.36, 7.29], [7.03, 9.48, 4.21]], "Sn": [[2.52, 4.3, 9.08], [2.88, 5.21, 1.93], [8.54, 8.08, 3.89]], "Zn": [[10.15, 0.19, 8.93], [8.37, 5.7, 2.2], [5.63, 3.08, 2.63], [0.63, 1.38, 0.54], [4.11, 9.79, 9.58], [7.28, 8.85, 8.82], [8.13, 1.9, 1.53], [9.1, 10.06, 6.39], [5.96, 3.81, 5.94], [1.04, 6.02, 6.98], [7.12, 0.94, 8.14], [8.82, 9.73, 0.61], [1.46, 2.66, 3.29], [0.37, 5.3, 4.13], [5.11, 6.64, 8.98], [6.19, 3.9, 9.94], [3.15, 2.17, 0.78], [0.35, 7.98, 2.13], [5.51, 6.28, 3.64], [5.87, 0.97, 0.13]], "Zr": [[9.34, 6.69, 9.74], [0.14, 10.53, 3.65], [1.94, 7.52, 9.8], [3.27, 9.83, 2.06], [0.84, 2.19, 6.44], [8.48, 5.83, 6.68], [5.92, 8.74, 5.84], [3.76, 1.04, 5.22], [6.0, 7.54, 0.94], [2.0, 9.43, 6.73], [8.71, 2.61, 4.37]]}}, "density": {"method": "The volume that VASP's r²SCAN+rVV10 gave after the learned potential's quench.", "known_error": "It was 4% from the measured density (root mean square) in 45 oxide glasses and dense films.", "g_per_cm3": 5.56}, "thermal_conductivity": {"method": "Calculated by the harmonic theory of Allen and Feldman, in r²SCAN+rVV10 without spin, by our plane-wave PAW DFT code. That relaxed the cell's atoms again at its volume, to 0.003 eV/Å, and found its force constants by perturbation theory, at 500 eV and Γ. They were interpolated to 4×4×4 wavevectors, with the long-ranged forces of the Born charges. A mode's diffusivity sums its couplings to the others by the heat flux, and we gave that sum's delta function a Gaussian's standard deviation of 1.1 meV, which is four spacings of the lower half of the modes. The modes have Bose–Einstein statistics, and the structure is frozen at every temperature. Anharmonicity, the long free paths of sound waves, any electrons' heat and a film's interfaces are left out.", "known_error": "It usually reads low, and it failed its check on films. For about 55 bulk oxide glasses at room temperature, it gave a median 0.8 of the measured value, and 0.65 to 1.1 for eight in ten. About a quarter of those were measured as diffusivities, which we multiplied by our own heat capacities. For 19 oxide and nitride films the median was 0.8 too, but that range was 0.5 to 1.6, and it predicted the changes between one laboratory's films no better than assuming none. In–Zn and In–Ga–Zn oxides read 0.45 to 0.75, and no oxide of Hf or Zr could be checked. Other temperatures are nearly unchecked, and the cold values can be much lower still, as Si₃N₄'s was at 100 K.", "at_300_k_w_per_m_k": 0.88, "along_x_y_and_z_at_300_k_w_per_m_k": [0.882, 0.882, 0.876], "by_temperature_w_per_m_k": {"100 K": 0.481, "150 K": 0.642, "200 K": 0.752, "250 K": 0.827, "300 K": 0.88, "400 K": 0.944, "500 K": 0.979, "600 K": 1.0}}, "dielectric_response": {"method": "Perturbation theory in r²SCAN+rVV10 by our DFT code, on a shifted 2×2×2 mesh, with the ions' part from the harmonic modes at Γ. One soft mode can dominate that part in a cell.", "known_error": "These weren't themselves checked against measurements. In 356 oxide cells both constants were a median 2% above those of a method in VASP, whose static constant erred by about 25% against measured oxides. That one was 1.6 to 1.8 times too high for five of nine films with much La or Zr, and only 0.4 to 0.6 of the four highest measured constants, those of Nb₂O₅, SrTa₂O₆, LaLuO₃ and a bismuth borate.", "electronic_dielectric_constant": 4.2, "static_dielectric_constant": 18.9, "mean_born_charges_e": {"Ga": 3.0, "O": -2.25, "Sn": 3.94, "Zn": 2.15, "Zr": 5.04}}, "run_times": ["r²SCAN+rVV10 relaxation, perturbation theory with a field and Allen–Feldman sums in our DFT code (97 atoms): 571 s on 16 vCPUs (AMD EPYC)."]}